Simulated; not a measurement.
{"formula": "Pd8In2Se", "space_group": "P4/mmm", "property": "Bader charges", "method": {"name": "r²SCAN, with Bader's analysis of the density", "program": "our DFT code", "known_error": "In our tests on over 100 crystals, our DFT code's and VASP's mean charges of an element differed by 0.01 e in the median, and by about 0.3 e at most, in perchlorates, where our DFT code's match a calculation with all the electrons."}, "notes": ["Sites are numbered by element in the order of the structure's list, and are given only where an element's atoms differ by 0.05 e or more.", "A Bader charge is not an oxidation state: in a salt it's usually smaller, and in an alloy it also counts how the atoms share the space.", "Our own script averages the atoms' charges, and gives any maximum of the density on a bond between two like atoms of a non-metal or metalloid to those atoms.", "Electrons between the atoms, as in an electride, count as an atom's unless the density has a maximum there."], "structure": {"cell": {"a": 4.031, "c": 11.032}, "sites": [["Pd", "2e", 0, 0.5, 0.5], ["Pd", "2g", 0, 0, 0.3204], ["Pd", "4i", 0, 0.5, 0.1414], ["In", "2h", 0.5, 0.5, 0.3232], ["Se", "1a", 0, 0, 0]], "relaxed_in": "r²SCAN", "starting_structure": "a calculated one from the Materials Project"}, "values": {"mean_charges_e": {"Pd": -0.19, "In": 0.86, "Se": -0.17}, "charges_of_unlike_sites_e": {"Pd1": -0.31, "Pd2": -0.28, "Pd3": -0.09}, "mean_basin_volumes_Å3": {"Pd": 16.7, "In": 14.6, "Se": 16.3}}, "ground_state": {"method": "r²SCAN", "program": "our DFT code", "energy_above_hull_meV_per_atom": 0, "magnetic_order": "none"}, "run_times": {"this_property": ["Our DFT code, r²SCAN single point with Bader charges (11 atoms, 486 k-points): 22 s on 4 vCPUs (AMD EPYC)."]}}